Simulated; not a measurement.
{"formula": "CsSb(SO4)F2", "space_group": "Pna2_1", "property": "Mössbauer parameters", "of": {"nucleus": "121Sb"}, "method": {"name": "r²SCAN", "program": "dft", "known_error": "In our tests its isomer shifts missed 16 measured ones by 0.5 mm/s on average, and its quadrupole couplings missed 83 measured ones of various elements, three of them Sb's, by 10% in the median."}, "notes": ["The parameters are for atoms at rest. Velocities are for the γ ray of 37.13 keV. The coupling is eQVzz, for the ground level's tabulated quadrupole moment Q of −543 mb (Stone, IAEA, INDC(NDS)-0833, 2021).", "The isomer shift is against InSb, from the density at the nucleus by a straight line that is fitted to the measured shifts of 16 sites. In our tests that line put InSb itself at +0.47 mm/s, and not at zero. How well it ranks similar crystals hasn't been tested.", "Spin–orbit coupling is left out, which can move the gradients at and beside Sb. In our tests it moved some heavy elements' by next to nothing, and Bi's in Bi₂Se₃ by over half.", "The remaining notes are on the crystal's structure and ground state.", "The gap in r²SCAN is typically 20 to 30% too narrow, by our tests.", "With spin–orbit coupling a gap in r²SCAN is usually too narrow, so it needn't be nearer the real one than the gap without."], "caution": "The crystal's structure or ground state is in some doubt; see the notes after the results.", "values": {"sites": {"Sb": {"isomer_shift_mm_per_s": -6.31, "quadrupole_coupling_mm_per_s": 16.73, "Vzz_1e21_V_per_m2": -38.2, "asymmetry": 0.24, "Vzz_axis": "at 39° to its shortest bond (to F)"}}}, "structure": {"cell": {"a": 9.995, "b": 11.586, "c": 5.378}, "sites": [["Cs", "4a", 0.0176, 0.1624, 0], ["Sb", "4a", 0.1713, 0.5793, -0.0088], ["S", "4a", 0.2034, 0.3638, 0.4383], ["O", "4a", 0.0836, 0.3339, 0.5808], ["O", "4a", 0.158, 0.418, 0.1951], ["O", "4a", 0.2053, 0.9392, 0.0721], ["O", "4a", 0.2245, 0.7561, 0.8554], ["F", "4a", 0.1352, 0.0635, 0.5224], ["F", "4a", 0.174, 0.6513, 0.3156]], "relaxed_in": "r²SCAN", "starting_structure": "a calculated one from the Materials Project"}, "ground_state": {"method": "r²SCAN", "program": "dft", "energy_above_hull_meV_per_atom": 0, "magnetic_order": "none"}, "notes_on_the_results": {"notes": ["By Löwdin's projections, Sb's valence shell holds 1.74 s and 1.56 p electrons, of which the p orbital along the axis of Vzz holds 0.69 electrons, and the two across it 0.44 each on average. These counts move charge from anions to cations, so they compare only between sites with like neighbours, and to about 0.03 electron. In our tests such counts followed large changes of a gradient, but not always those of about 10%. In a few test crystals an s electron was worth about −19 mm/s of shift, and a p electron +1.", "The remaining notes are on the crystal's structure and ground state.", "The ground state's band edges weren't searched for again with spin–orbit coupling, so its gap with that may be too wide."]}, "run_times": {"this_property": ["r²SCAN single point with electric field gradients (36 atoms, 72 k-points): 34 s on 16 vCPUs (Intel Xeon).", "r²SCAN single point (36 atoms, 72 k-points): 48 s on 16 vCPUs (Intel Xeon).", "Together these used 22 vCPU-minutes."]}}